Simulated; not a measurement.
{"formula": "BaRhTeO6", "space_group": "P312", "property": "relaxed structure and formation energy", "method": {"name": "r²SCAN", "program": "dft", "known_error": "On oxides and halides in our tests, it missed measured formation enthalpies by 0.07 eV per atom and volumes by 1% on average. Its competing phases and elements may have used any of our builds. Put on one zero, their energies agreed within 0.13 meV per atom in nine of ten, but about one magnetic run in fifty ended in another state."}, "notes": ["A learned potential took the relaxation's first steps, and DFT finished it. No distortion of lower symmetry was looked for, except any that an order of spins or orbitals brings, so the crystal may be unstable against one.", "The values with spin–orbit coupling rest on a further run, with no atom moved and the spins started along c. All the others leave it out.", "The hull is built from a list of measured and predicted phases of these elements, in the same method. Most of those were relaxed by a learned potential and then loosely by DFT, which in a few left the potential's cell as it was.", "In our tests the cohesive energies of 22 transition metals missed by 0.4 eV per atom on average, and a compound carries its elements' errors in proportion.", "The formation energy is relative to bcc Ba, fcc Rh, trigonal Te and O₂ molecules.", "Our list of phases has no other structure of this formula, so none was compared.", "Its gap is called direct or indirect in the zone of the magnetic cell, which is 4 times as large as the crystal's primitive cell and folds its bands.", "The magnetic orders were compared without spin–orbit coupling, which is strong on Rh, and can change which is lowest.", "r²SCAN can choose the wrong magnetic order, or give one to a crystal that really has none."], "caution": "Some of these results are doubtful; see the notes after them.", "structure": {"cell": {"a": 5.238, "c": 5.807}, "sites": [["Ba", "1a", 0, 0, 0], ["Rh", "1d", "1/3", "2/3", 0.5], ["Te", "1f", "2/3", "1/3", 0.5], ["O", "6l", 0.3844, 0.0073, 0.6891]], "relaxed_in": "r²SCAN", "before_relaxation": {"source": "a calculated one from the Alexandria database", "space_group": "P312", "cell": {"a": 5.316, "c": 5.858}, "sites": [["Ba", "1a", 0, 0, 0], ["Rh", "1d", "1/3", "2/3", 0.5], ["Te", "1f", "2/3", "1/3", 0.5], ["O", "6l", 0.3846, 0.0068, 0.6905]]}}, "values": {"formation_energy_eV_per_atom": -1.611, "energy_above_hull_meV_per_atom": 7, "cohesive_energy_eV_per_atom": 4.59, "band_gap_eV": 0.63, "gap_is_direct": true, "least_direct_gap_eV": 0.63, "density_g_per_cm3": 5.58, "volume_Å3_per_atom": 15.33, "magnetic_order": "antiferromagnetic", "kind_of_order_is_decided_in_this_method": false, "net_moment_μB_per_formula_unit": 0.0, "formation_energy_with_spin_orbit_eV_per_atom": -1.605, "band_gap_with_spin_orbit_eV": 0.62, "dimensions_of_bonding": 3, "is_polar": false, "nearest_neighbours_Å": {"Te–O": 1.95, "Rh–O": 2.0, "Ba–O": 2.69}, "neighbours": {"Ba": "6 O at 2.69 Å [BaO₆ octahedron, angles 80 to 101°]", "Rh": "6 O at 2.00 Å [RhO₆ octahedron, angles 79 to 98°]", "Te": "6 O at 1.95 Å [TeO₆ octahedron, angles 81 to 98°]", "O": "1 Te at 1.95 Å, 1 Rh at 2.00 Å (Te–O–Rh 100°) and 1 Ba at 2.69 Å"}, "lowest_mixture_of_other_formulas": [{"formula": "BaTeO4", "space_group": "Pbcn", "share_of_atoms": 0.667, "formation_energy_eV_per_atom": -1.948, "structure_is_from": "the Materials Project"}, {"formula": "RhO2", "space_group": "P4_2/mnm", "share_of_atoms": 0.333, "formation_energy_eV_per_atom": -0.956, "structure_is_from": "the Materials Project"}], "energy_above_that_mixture_meV_per_atom": 7}, "notes_on_the_results": {"notes": ["Through its 6 O, Ba shares corners with 6 Rh and 6 Te. Through its 6 O, Rh shares edges with 3 Te, and corners with 6 Ba. Through its 6 O, Te shares edges with 3 Rh, and corners with 6 Ba.", "The magnetic order is undecided, since the lowest states are too close to rank with confidence.", "The gap depends on the order: in r²SCAN and on the same k-points, another state, with a net moment of 1.0 μB per formula unit, has a gap that is 0.19 eV narrower.", "In its magnetic order, a distortion strains the crystal by up to 0.8% and shifts atoms by up to 0.07 Å, which is averaged out in the structure that is given. Before that averaging, Rh has 6 O (2 at 1.94, 1 at 2.02 and 3 at 2.03 Å).", "Without a U, the gap in r²SCAN of a compound with moments on an open d shell can be several times too narrow."]}, "run_times": {"relaxation_and_ground_state": ["The learned potential PET-MAD, first guess at the structure, which DFT may not use (9 atoms): 14 s on 4 vCPUs (AMD EPYC).", "r²SCAN single point, 10 runs: from 9 s (9 atoms, 150 k-points, light settings) to 18 s (9 atoms, 5×5×5 k-mesh, spin-polarised, light settings) on 4 vCPUs (AMD EPYC), summing to 2.4 min.", "r²SCAN single point, 8 runs (spin-polarised): from 14 s (18 atoms, 96 k-points, light settings) to 42 s (36 atoms, 75 k-points) on 16 vCPUs (AMD EPYC), summing to 3.3 min.", "r²SCAN relaxation, 5 runs (spin-polarised): from 15 s (9 atoms, 7×7×7 k-mesh, 6 steps) to 2.0 min (36 atoms, 75 k-points, 6 steps) on 16 vCPUs (AMD EPYC), summing to 4.8 min.", "r²SCAN single point with band energies, 3 runs (36 atoms, spin-polarised): from 40 s (30 k-points, bands at 9 k-points) to 2.7 min (75 k-points, bands at 107 k-points) on 16 vCPUs (AMD EPYC), summing to 4.8 min.", "r²SCAN+SOC single point with band energies (36 atoms, 30 k-points, bands at 9 k-points): 5.4 min on 16 vCPUs (AMD EPYC).", "Together these used 5.0 vCPU-hours."]}}